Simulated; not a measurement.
{"formula": "Cs5TlPb8", "space_group": "R-3m", "property": "relaxed structure and formation energy", "method": {"name": "r²SCAN", "program": "our DFT code", "known_error": "On alloys and other crystals with few anions or none in our tests, it missed measured formation enthalpies by 0.05 eV per atom and volumes by 1.5% on average. Its competing phases and elements may have used any of our builds. Put on one zero, their energies agreed within 0.13 meV per atom in nine of ten, but about one magnetic run in fifty ended in another state."}, "notes": ["The values with spin–orbit coupling rest on a further run, with no atom moved. All the others leave it out. In our tests on six compounds, our DFT code and VASP differed by 0.01 eV per atom on average in the coupling's effect on the formation energy.", "The hull is built from a list of measured and predicted phases of these elements, in the same method. Most of those were relaxed by a learned potential and then loosely by DFT, which in a few left the potential's cell as it was.", "Without spin–orbit coupling, which lowers free atoms of Tl, Pb, Bi and Po, the cohesive energy is too high.", "A label such as Cs1 counts that element's sites, in the structure's order.", "The formation energy is relative to bcc Cs, hcp Tl and fcc Pb.", "Our list of phases has no other structure of this formula, so none was compared.", "Its two gaps alone don't show whether spin–orbit coupling has inverted the bands.", "Without spin–orbit coupling, the gap in r²SCAN of a compound of Pb, Bi or Po can be far wider than the real one, as it is in PbTe and Bi₂Te₃."], "caution": "Some of these results are doubtful; see the notes after them.", "structure": {"cell": {"a": 7.384, "c": 39.935}, "sites": [["Cs", "3a", 0, 0, 0], ["Cs", "6c", 0, 0, 0.1795], ["Cs", "6c", 0, 0, 0.2797], ["Tl", "3b", 0, 0, 0.5], ["Pb", "6c", 0, 0, 0.376], ["Pb", "18h", 0.1487, 0.8513, 0.5648]], "relaxed_in": "r²SCAN", "before_relaxation": {"source": "a calculated one, made by putting other elements into a structure from the Materials Project or the Crystallography Open Database and relaxing it with the learned potential PET-OMat", "space_group": "R-3m", "cell": {"a": 7.028, "c": 43.039}, "sites": [["Cs", "3a", 0, 0, 0], ["Cs", "6c", 0, 0, 0.1817], ["Cs", "6c", 0, 0, 0.2849], ["Tl", "3b", 0, 0, 0.5], ["Pb", "6c", 0, 0, 0.3773], ["Pb", "18h", 0.1633, 0.8367, 0.5667]]}}, "values": {"formation_energy_eV_per_atom": -0.322, "energy_above_hull_meV_per_atom": 14, "cohesive_energy_eV_per_atom": 2.32, "band_gap_eV": 0.25, "gap_is_direct": false, "least_direct_gap_eV": 0.69, "density_g_per_cm3": 6.67, "volume_Å3_per_atom": 44.9, "magnetic_order": "none", "formation_energy_with_spin_orbit_eV_per_atom": -0.362, "band_gap_with_spin_orbit_eV": 0.35, "least_direct_gap_with_spin_orbit_eV": 0.68, "dimensions_of_bonding": 3, "is_polar": false, "nearest_neighbours_Å": {"Pb–Pb": 3.04, "Tl–Pb": 3.21, "Cs–Pb": 3.85}, "neighbours": {"Cs1": "12 Pb (6 at 4.59 and 6 at 4.71 Å) and 6 Cs at 4.77 Å", "Cs2": "9 Pb (3 at 3.90 and 6 at 4.24 Å), 4 Cs (1 at 4.00 and 3 at 4.38 Å) and 3 Tl at 4.29 Å", "Cs3": "10 Pb (1 at 3.85, 6 at 4.17 and 3 at 4.29 Å) and 4 Cs (1 at 4.00 and 3 at 4.77 Å)", "Tl": "6 Pb at 3.21 Å and 6 Cs at 4.29 Å", "Pb1": "3 Pb at 3.04 Å and 7 Cs (1 at 3.85, 3 at 4.29 and 3 at 4.59 Å)", "Pb2": "3 Pb (1 at 3.04 and 2 at 3.29 Å), 1 Tl at 3.21 Å and 6 Cs at 3.90 to 4.71 Å [2 more Pb at 4.09 Å]"}, "lowest_mixture_of_other_formulas": [{"formula": "Cs4Pb9", "space_group": "P2_1/c", "share_of_atoms": 0.574, "formation_energy_eV_per_atom": -0.332, "structure_is_from": "the Materials Project"}, {"formula": "CsPb", "space_group": "I4_1/acd", "share_of_atoms": 0.348, "formation_energy_eV_per_atom": -0.406, "structure_is_by_analogy": true}, {"formula": "CsTl11", "space_group": "I4_1/amd", "share_of_atoms": 0.078, "formation_energy_eV_per_atom": -0.056, "structure_is_from": "our own calculations"}], "energy_above_that_mixture_meV_per_atom": 14}, "notes_on_the_results": {"notes": ["DFT reaches this structure both by itself and after a learned potential has taken the relaxation's first steps. No distortion of lower symmetry was looked for, except any that an order of spins or orbitals brings, so the crystal may be unstable against one.", "With a gap as narrow as this crystal's, r²SCAN can put the wrong valley lowest, as it does in Ge.", "No moments survive from a start with parallel spins.", "The band gap is indirect, from the zone-boundary point k = (0, 0.5, 1) to Γ. The least direct gap lies at the zone-boundary point k = (0, 0.5, 1). Here k is in the reciprocal axes of the conventional cell."]}, "run_times": {"relaxation_and_ground_state": ["The learned potential PET-MAD, first guess at the structure, which DFT may not use (14 atoms): 10 s on 4 vCPUs (AMD EPYC).", "Our DFT code, r²SCAN single point, 5 runs (14 atoms, 25 k-points): from 13 s (light settings) to 41 s (spin-polarised) on 4 vCPUs, summing to 2.2 min.", "Our DFT code, r²SCAN relaxation, 3 runs (14 atoms): from 14 s (32 k-points, 7 steps) to 33 s (32 k-points, 8 steps) on 16 vCPUs (Intel Xeon), summing to 70 s.", "Our DFT code, r²SCAN relaxation (14 atoms, 25 k-points, 5 steps): 32 s on 4 vCPUs (Intel Xeon).", "Our DFT code, r²SCAN single point with band energies, 2 runs (14 atoms, 49 k-points): 10 s (bands at 46 k-points) and 21 s (bands at 52 k-points) on 16 vCPUs (Intel Xeon).", "Our DFT code, r²SCAN+SOC single point with band energies, 2 runs (14 atoms, 25 k-points): 12 s (bands at 7 k-points) and 39 s (with a search for the band edges over many further k-points) on 16 vCPUs (Intel Xeon).", "Together these used 52 vCPU-minutes."]}}